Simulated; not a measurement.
{"formula": "Ti7TaN8", "space_group": "Fm-3m", "property": "phonon-limited electrical resistivity", "method": {"name": "Harmonic phonons and their coupling to the electrons by linear response in r²SCAN, without spin–orbit coupling, and then the Boltzmann equation, whose result our own script scales to the converged plasma energy", "program": "dft", "known_error": "In our tests it gave 0.35 to 1.6 times the measured resistivities of 37 compounds, and typically 0.85 times."}, "notes": ["The resistivity is the ordered model's. Scattering by disorder is left out, and can far outweigh the phonons', so the disordered alloy's may be many times higher.", "The mesh of phonons stands for a supercell 12 Å wide. The electrons' smearing of 0.4 eV, with which the phonons were calculated, can hide a weak charge-density wave.", "Spin–orbit coupling is left out, which may matter with Ta.", "In our tests on 20 superconductors, λ in r²SCAN was typically 1.5 times the value inferred from experiment."], "caution": "Some of these results are doubtful; see the notes after them.", "values": {"resistivity_300K_microohm_cm": 21, "resistivity_rise_300K_percent_per_K": 0.41, "resistivity_77K_microohm_cm": 2.1, "resistivity_of_8nm_wire_along_best_of_three_axes_300K_microohm_cm": 26, "current_weighted_mean_free_path_300K_nm": 2.9, "drude_lifetime_300K_fs": 3.7, "electronic_thermal_conductivity_by_wiedemann_franz_300K_W_per_m_K": 35, "plasma_energy_eV": 7.8, "root_mean_square_fermi_speed_1e6_m_per_s": 0.74, "states_of_both_spins_at_fermi_level_per_eV_per_atom": 0.41, "electron_phonon_coupling_lambda": 0.94, "transport_electron_phonon_coupling": 1.27, "phonon_energy_below_which_half_of_the_transport_coupling_lies_meV": 24, "phonon_energy_below_which_half_of_the_resistivity_at_77K_lies_meV": 21}, "structure": {"cell": {"a": 8.513}, "sites": [["Ti", "4a", 0, 0, 0], ["Ti", "24d", 0, 0.25, 0.25], ["Ta", "4b", 0.5, 0.5, 0.5], ["N", "8c", 0.25, 0.25, 0.25], ["N", "24e", 0.2483, 0, 0]], "relaxed_in": "r²SCAN", "starting_structure": "an ordered model of a disordered alloy, made by putting other elements into a structure from the Materials Project or the Crystallography Open Database and relaxing it with the learned potential PET-OMat"}, "ground_state": {"method": "r²SCAN", "program": "dft", "energy_above_hull_meV_per_atom": 30, "magnetic_order": "none"}, "notes_on_the_results": {"notes": ["In μΩ cm, the resistivity is 1207 times the transport coupling, λ_tr, over the square of the plasma energy in eV, times 0.88 for how fully 300 K excites the phonons, and times 0.97 for the rest: the current favours the states that scatter least, and the bands change within kT of the Fermi level. The rise with temperature and the value at 77 K are by Ziman's formula, which at 77 K lay 10 to 80% above the full Boltzmann equation in our tests.", "The mean free path is so short that a real crystal's resistivity would begin to saturate, below the value given. The wire is a square one along an edge of the cubic cell, whose walls scatter every electron diffusely. Wires in other directions may differ: in our two tests on cubic metals, they gave up to 7% more in NiAl, and about twice as much in ReO₃.", "The mean free path isn't scaled to the converged plasma energy, and its convergence with the mesh for the Fermi surface wasn't checked. With an eighth of the points on the mesh for the Fermi surface, the resistivity comes out 11% higher, and the wire's differs by under 1%. That is usually mostly the coarser mesh's own error, and no error bar. The full mesh's density of states is within 3% of the converged one. The phonons' own mesh wasn't refined."]}, "run_times": {"this_property": ["r²SCAN single point, 2 runs (16 atoms): 6 s (4×4×4 k-mesh) and 10 s (8×8×8 k-mesh) on 4 vCPUs (AMD EPYC).", "r²SCAN relaxation (16 atoms, 6×6×6 k-mesh, 2 steps): 10 s on 4 vCPUs (AMD EPYC).", "r²SCAN DFPT electron–phonon coupling with its ground state, Boltzmann resistivity and Eliashberg equations (16 atoms, 6×6×6 k-mesh, 2×2×2 q-mesh, 14×14×14 fine k- and q-mesh): 38 min on 60 vCPUs (Intel Xeon).", "Together these used 38 vCPU-hours."]}}